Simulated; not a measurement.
{"material": "amorphous SiO₂/largely crystalline HfO₂ with an oxide layer of 75% Lu and 25% Sc", "family": "dipole layers between amorphous silica and largely crystalline hafnia", "design": {"dopant": "Sc", "codopant": "Lu", "share": 75}, "added_cations_1e14_per_cm2": {"Lu": 5.44, "Sc": 1.81}, "method": "Learned potentials made this structure. NEP89 quenched the two films, and PET-MAD relaxed them, and then, with every mass set to 25 u, melted the middle of the stack at 5000 K, held it at 3200 K for 4.5 ps, cooled it to 1400 K in 9 ps and then to 100 K, and relaxed it. r²SCAN at 500 eV (PAW, Γ point, dipole correction) then relaxed it for up to 12 steps, towards 0.12 eV/Å. Atoms tagged 0 stayed where the potentials put them, and those tagged 2 moved as one body. The undoped stacks' and crystalline oxides' values were calculated beforehand in the DFT code, with the same PAW files. A threshold shift is the vacuum step of a blank, which is the same stack with a layer of HfO₂, less this stack's.", "check_against_measurements": "This method missed its check: for six elements, differences between mean shifts were 0.32 V off, where 0.25 was allowed and predicting no change gives 0.44. That supports a large change's direction, and not its size. The other quantities are unchecked. No measured shift was compared for Lu. Measured with Sc alone, in other stacks: −0.05 V for a whole film of its oxide, with fixed charge taken out (Adachi et al., ECS Transactions 11(4), 157, 2007).", "limits": "There is no silicon channel, gate metal or fixed charge, and the layer was put at the interface by hand. The potentials have no explicit long-range electrostatics. PET-MAD's energies favour large dipoles more than r²SCAN's do, so it probably exaggerates differences between layers. The slab's free faces can set its gap. The melt's height is fixed by an assumed volume for each oxide, which the added thickness mostly repeats.", "note": "This is one small glass. Its step scatters from glass to glass by 0.6 to 1.2 V, depending on the layer, so only the mean of many is a prediction. A state's shares are as the DFT code divides it among the atoms, and another division would give other shares.", "zero_of_the_shifts": "The blank only adds HfO₂ to HfO₂, which should shift nothing, yet its vacuum step lies 0.26 ± 0.05 V from that of the stack with no layer, for an unknown cause. So the zero of these shifts is unsure by about that much, and those from the blank were mostly more negative than the measured ones. This layer's mean shift is negative from the blank and positive from the stack with no layer, so the calculation doesn't show which way it moves a threshold.", "threshold_shift_of_all_cells_V": {"mean": -0.256, "standard_error": 0.078, "cells": 124, "mean_from_the_stack_with_no_layer": 0.012}, "r2SCAN": {"vacuum_step_hafnia_less_silica_eV": -1.734, "slab_gap_eV": 3.397, "highest_filled_state_shares": {"O": 0.93, "Si": 0.03, "Hf": 0.0, "Lu": 0.03, "Sc": 0.01}, "lowest_empty_state_shares": {"O": 0.52, "Si": 0.01, "Hf": 0.42, "Lu": 0.05, "Sc": 0.0}, "threshold_shift_V": 0.164, "largest_force_left_eV_per_angstrom": 0.088, "dopants": {"Lu": {"effective_coordination_number": 4.75, "oxygen_bond_angstrom": 2.163, "share_of_its_oxygens_on_Si": 0.46, "share_of_its_oxygens_on_Hf": 0.54}, "Sc": {"effective_coordination_number": 3.96, "oxygen_bond_angstrom": 1.995, "share_of_its_oxygens_on_Si": 0.62, "share_of_its_oxygens_on_Hf": 0.38}}, "Si_O_Si_bridges": 39, "oxygens_on_one_Si": 18, "O_O_bonds": 0}, "structure_from_the_learned_potentials": {"cell_angstrom": [10.5, 10.5, 29.0], "elements": "O Si Si O O Si Si O O Si O O O O O O Si Si O O O O O Si O O O O O Si O O Si Si Si O O O O O Si O Si O O Si O Si O O O O O O Si Si Si O Si O Si O O O O O Si Si Si O O O O O O O Hf O O Hf Hf O Hf O Hf O O Hf O O O Hf O O Hf O Hf O O Hf O O O O Hf O O O Hf Hf O O O Hf O Hf O Hf O O O Hf O Hf O Hf O O O Hf O O Hf O O Hf O Hf O O O Hf O O O O O Lu Lu O Sc Lu O Sc O Lu O Lu O O O O O Lu", "tags": "01110110100100100000110011110000010110001101001101000110001101001101100012212112121121211212222111121122221221122221211121122112121112212211212211111111111111111111", "positions_angstrom": [[3.617, 1.126, 7.48], [0.127, 2.878, 10.886], [8.454, 1.335, 12.021], [8.236, 0.829, 10.491], [2.63, 7.328, 5.654], [2.267, 2.857, 15.494], [2.672, 3.878, 12.548], [6.095, 4.151, 5.89], [7.372, 7.879, 17.646], [1.507, 3.139, 6.276], [9.418, 0.23, 6.107], [1.791, 8.23, 10.062], [2.141, 4.634, 6.037], [0.182, 6.115, 6.099], [6.215, 3.02, 10.232], [10.441, 2.784, 5.944], [6.279, 2.517, 6.081], [1.749, 6.162, 6.43], [7.219, 9.412, 6.959], [8.988, 1.961, 8.03], [4.504, 8.542, 11.218], [10.377, 4.121, 9.864], [2.459, 2.173, 5.38], [8.832, 9.543, 7.06], [7.126, 1.679, 12.843], [5.809, 6.362, 10.825], [9.267, 0.201, 12.959], [9.948, 8.758, 11.386], [9.32, 8.074, 6.664], [2.61, 7.685, 8.749], [4.846, 8.746, 6.42], [6.202, 2.205, 7.68], [6.778, 5.261, 6.881], [4.412, 7.818, 15.948], [9.443, 6.507, 7.035], [0.125, 1.505, 10.013], [5.04, 0.794, 11.16], [1.699, 2.822, 7.871], [9.465, 6.393, 8.667], [7.808, 2.2, 5.629], [8.868, 9.149, 12.536], [8.49, 5.494, 11.007], [3.26, 8.761, 6.197], [5.923, 2.43, 15.927], [5.09, 1.649, 5.364], [9.194, 1.832, 6.405], [2.845, 1.691, 9.983], [0.849, 7.917, 11.323], [9.324, 9.931, 8.558], [0.266, 6.38, 11.14], [3.969, 6.852, 9.063], [2.619, 8.9, 7.674], [6.53, 4.688, 8.381], [8.928, 7.976, 13.752], [3.622, 1.448, 11.396], [3.077, 2.262, 8.507], [6.088, 8.315, 7.326], [6.265, 6.781, 6.836], [9.789, 5.613, 10.044], [1.365, 3.218, 11.85], [3.602, 1.123, 5.849], [2.783, 5.449, 12.386], [8.343, 5.433, 6.536], [1.749, 6.509, 8.037], [9.357, 2.708, 11.937], [3.066, 1.439, 15.397], [5.746, 3.326, 8.758], [9.292, 0.911, 9.249], [5.083, 7.554, 10.091], [5.972, 8.356, 8.959], [3.092, 10.142, 5.346], [4.138, 3.494, 8.607], [4.243, 2.557, 19.986], [0.264, 7.904, 21.63], [0.312, 9.655, 23.585], [8.55, 6.114, 16.076], [1.678, 9.654, 22.11], [1.517, 7.897, 17.846], [6.423, 0.705, 17.663], [6.927, 2.647, 22.128], [0.383, 7.865, 19.554], [5.516, 0.902, 21.64], [4.857, 0.717, 16.002], [3.536, 4.644, 18.932], [9.519, 4.398, 23.22], [7.348, 9.125, 12.113], [8.371, 9.651, 23.65], [7.504, 2.675, 17.502], [1.114, 5.546, 16.422], [8.038, 4.397, 21.842], [2.746, 3.548, 16.868], [6.927, 6.148, 22.128], [3.114, 9.652, 23.644], [8.373, 6.151, 23.65], [1.678, 2.653, 22.107], [6.672, 9.878, 19.906], [7.855, 9.756, 18.261], [0.637, 2.737, 15.546], [7.336, 4.935, 13.394], [6.93, 9.649, 22.124], [1.475, 9.81, 19.834], [9.517, 9.519, 19.313], [5.557, 2.647, 23.601], [5.512, 4.397, 21.642], [1.677, 6.154, 22.11], [2.793, 7.904, 21.826], [8.975, 1.235, 18.137], [8.042, 7.899, 21.837], [9.517, 7.9, 23.22], [2.39, 6.015, 17.93], [6.704, 5.881, 19.901], [5.513, 7.893, 21.641], [8.372, 2.647, 23.654], [9.519, 0.9, 23.219], [5.558, 6.146, 23.601], [2.755, 2.619, 18.657], [0.262, 4.402, 21.628], [5.43, 0.961, 19.53], [10.35, 5.262, 14.064], [8.99, 4.162, 17.786], [0.314, 2.653, 23.586], [9.968, 4.532, 15.968], [6.734, 2.558, 19.664], [4.26, 4.401, 23.222], [5.556, 9.65, 23.591], [7.829, 7.923, 15.594], [1.669, 6.317, 19.856], [2.796, 0.901, 21.824], [1.29, 2.506, 19.956], [4.26, 7.9, 23.222], [3.841, 0.906, 18.106], [3.263, 7.747, 14.798], [0.085, 0.836, 19.531], [2.791, 4.406, 21.826], [0.313, 6.151, 23.586], [7.887, 5.934, 18.247], [0.266, 0.907, 21.628], [4.262, 0.9, 23.221], [1.111, 1.125, 17.803], [1.171, 10.006, 15.593], [8.044, 0.9, 21.834], [5.392, 4.331, 19.574], [3.115, 2.652, 23.637], [3.115, 6.154, 23.641], [6.41, 4.375, 17.799], [9.452, 6.659, 19.082], [1.495, 8.053, 12.812], [2.536, 9.749, 13.935], [2.251, 9.823, 17.487], [2.68, 0.594, 12.395], [5.526, 9.846, 12.268], [10.117, 0.859, 16.087], [8.504, 9.737, 16.2], [8.945, 5.993, 12.939], [8.581, 2.744, 15.677], [7.037, 3.076, 14.3], [5.906, 7.714, 15.309], [1.876, 6.262, 14.057], [4.233, 9.294, 16.679], [4.05, 6.706, 17.07], [4.86, 10.296, 14.26], [3.924, 2.967, 12.094], [2.568, 3.841, 14.229], [6.575, 4.655, 11.352]]}, "structure_after_r2SCAN": {"cell_angstrom": [10.5, 10.5, 29.0], "elements": "O Si Si O O Si Si O O Si O O O O O O Si Si O O O O O Si O O O O O Si O O Si Si Si O O O O O Si O Si O O Si O Si O O O O O O Si Si Si O Si O Si O O O O O Si Si Si O O O O O O O Hf O O Hf Hf O Hf O Hf O O Hf O O O Hf O O Hf O Hf O O Hf O O O O Hf O O O Hf Hf O O O Hf O Hf O Hf O O O Hf O Hf O Hf O O O Hf O O Hf O O Hf O Hf O O O Hf O O O O O Lu Lu O Sc Lu O Sc O Lu O Lu O O O O O Lu", "tags": "01110110100100100000110011110000010110001101001101000110001101001101100012212112121121211212222111121122221221122221211121122112121112212211212211111111111111111111", "positions_angstrom": [[3.617, 1.126, 7.48], [0.128, 2.824, 10.9], [8.479, 1.244, 12.0], [8.23, 0.803, 10.466], [2.63, 7.328, 5.654], [2.423, 2.774, 15.375], [2.72, 3.811, 12.452], [6.095, 4.151, 5.89], [7.564, 7.686, 17.497], [1.507, 3.139, 6.276], [9.418, 0.23, 6.107], [1.796, 8.199, 10.056], [2.141, 4.634, 6.037], [0.182, 6.115, 6.099], [6.235, 3.014, 10.222], [10.441, 2.784, 5.944], [6.279, 2.517, 6.081], [1.749, 6.162, 6.43], [7.219, 9.412, 6.959], [8.988, 1.961, 8.03], [4.494, 8.58, 11.213], [10.385, 4.074, 9.885], [2.459, 2.173, 5.38], [8.832, 9.543, 7.06], [7.113, 1.493, 12.8], [5.822, 6.423, 10.843], [9.296, 0.108, 12.935], [10.0, 8.778, 11.287], [9.32, 8.074, 6.664], [2.61, 7.685, 8.749], [4.846, 8.746, 6.42], [6.202, 2.205, 7.68], [6.778, 5.261, 6.881], [4.583, 7.618, 15.753], [9.443, 6.507, 7.035], [0.123, 1.462, 10.018], [5.079, 0.772, 10.976], [1.699, 2.822, 7.871], [9.465, 6.393, 8.667], [7.808, 2.2, 5.629], [8.913, 9.066, 12.45], [8.43, 5.39, 10.937], [3.26, 8.761, 6.197], [6.107, 2.245, 15.849], [5.09, 1.649, 5.364], [9.194, 1.832, 6.405], [2.81, 1.665, 9.958], [0.834, 7.859, 11.277], [9.324, 9.931, 8.558], [0.185, 6.345, 11.128], [3.969, 6.852, 9.063], [2.619, 8.9, 7.674], [6.53, 4.688, 8.381], [9.018, 7.85, 13.609], [3.677, 1.408, 11.306], [3.077, 2.262, 8.507], [6.088, 8.315, 7.326], [6.265, 6.781, 6.836], [9.744, 5.55, 10.011], [1.382, 3.122, 11.857], [3.602, 1.123, 5.849], [2.793, 5.378, 12.251], [8.343, 5.433, 6.536], [1.749, 6.509, 8.037], [9.369, 2.629, 11.975], [3.292, 1.411, 15.343], [5.746, 3.326, 8.758], [9.292, 0.902, 9.234], [5.069, 7.579, 10.085], [5.972, 8.356, 8.959], [3.092, 10.142, 5.346], [4.138, 3.494, 8.607], [4.484, 2.329, 19.806], [0.514, 7.657, 21.432], [0.563, 9.408, 23.387], [8.704, 5.928, 15.904], [1.929, 9.406, 21.912], [1.752, 7.639, 17.641], [6.633, 0.468, 17.492], [7.178, 2.4, 21.931], [0.64, 7.612, 19.351], [5.766, 0.655, 21.442], [5.026, 0.543, 15.888], [3.794, 4.428, 18.765], [9.769, 4.151, 23.023], [7.405, 9.029, 12.014], [8.621, 9.404, 23.452], [7.729, 2.473, 17.357], [1.243, 5.428, 16.168], [8.289, 4.15, 21.644], [2.781, 3.512, 16.783], [7.177, 5.901, 21.93], [3.364, 9.405, 23.447], [8.623, 5.904, 23.452], [1.928, 2.406, 21.91], [6.923, 9.658, 19.735], [8.094, 9.549, 18.091], [0.809, 2.573, 15.364], [7.37, 4.843, 13.352], [7.181, 9.402, 21.926], [1.727, 9.572, 19.629], [9.783, 9.286, 19.092], [5.807, 2.4, 23.403], [5.762, 4.149, 21.444], [1.927, 5.907, 21.912], [3.044, 7.657, 21.628], [9.191, 1.03, 17.983], [8.292, 7.652, 21.639], [9.768, 7.653, 23.022], [2.6, 5.724, 17.694], [6.946, 5.656, 19.732], [5.763, 7.646, 21.444], [8.622, 2.4, 23.456], [9.77, 0.653, 23.021], [5.808, 5.898, 23.403], [2.987, 2.416, 18.493], [0.512, 4.155, 21.431], [5.657, 0.723, 19.349], [10.426, 5.096, 13.884], [9.204, 3.966, 17.609], [0.565, 2.406, 23.388], [10.123, 4.353, 15.765], [6.967, 2.326, 19.48], [4.511, 4.154, 23.025], [5.807, 9.402, 23.394], [7.984, 7.743, 15.465], [1.897, 6.052, 19.644], [3.046, 0.654, 21.626], [1.55, 2.258, 19.785], [4.511, 7.653, 23.025], [4.048, 0.692, 17.94], [3.434, 7.578, 14.609], [0.319, 0.598, 19.339], [3.042, 4.158, 21.628], [0.564, 5.904, 23.389], [8.102, 5.738, 18.068], [0.517, 0.66, 21.43], [4.512, 0.653, 23.023], [1.318, 0.922, 17.618], [1.397, 9.833, 15.424], [8.294, 0.652, 21.636], [5.636, 4.106, 19.395], [3.365, 2.405, 23.439], [3.365, 5.907, 23.444], [6.634, 4.174, 17.622], [9.674, 6.454, 18.887], [1.501, 7.954, 12.754], [2.714, 9.559, 13.746], [2.451, 9.588, 17.329], [2.794, 0.567, 12.357], [5.643, 9.889, 12.149], [10.32, 0.667, 15.892], [8.723, 9.541, 16.044], [8.988, 5.864, 12.834], [8.755, 2.563, 15.503], [7.15, 2.956, 14.211], [6.079, 7.539, 15.128], [1.922, 6.162, 13.971], [4.414, 9.077, 16.521], [4.233, 6.452, 16.827], [4.97, 10.165, 14.132], [3.988, 2.938, 11.977], [2.732, 3.787, 14.138], [6.459, 4.659, 11.366]]}, "run_times": ["melt and quench of 2 cells with the learned potential PET-MAD, 64 runs (164 atoms): 2,024 to 5,140 s each on 4 vCPUs (AMD EPYC, Intel Xeon).", "r²SCAN relaxation, 128 runs (164 atoms): 130 to 1,020 s each on 16 vCPUs (AMD EPYC, Intel Xeon).", "HSE06 single point, 4 runs (164 atoms): 425 to 596 s each on 16 vCPUs (AMD EPYC)."]}